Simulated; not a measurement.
{"formula": "Cu2MnBr6", "space_group": "C2/c", "property": "relaxed structure and formation energy", "method": {"name": "r²SCAN+U+rVV10 (U = 3 eV on Cu and 1.7 eV on Mn)", "program": "dft", "known_error": "On oxides, oxysalts and halides of mono- and divalent Cu in our tests, each left out of the fit of its elements' energies, it missed measured formation enthalpies by 0.02 eV per atom on average. Its competing phases and elements may have used any of our builds. Put on one zero, their energies agreed within 0.13 meV per atom in nine of ten, but about one magnetic run in fifty ended in another state."}, "notes": ["A learned potential took the relaxation's first steps, and DFT finished it. No distortion of lower symmetry was looked for, except any that an order of spins or orbitals brings, so the crystal may be unstable against one.", "The hull is built from a list of measured and predicted phases of these elements, in the same method. Most of those were relaxed by a learned potential and then loosely by DFT, which in a few left the potential's cell as it was.", "The energies of the metals with a U, and of O₂, F₂ and Cl₂, each have a shift that is fitted to measured formation enthalpies.", "A label such as Br1 counts that element's sites, in the structure's order.", "The formation energy is relative to Cu's fitted energy, Mn's fitted energy and solid Br₂.", "Our list of phases has no other structure of this formula, so none was compared.", "In our tests on five chlorides and bromides, the gap in r²SCAN with a U was up to 1.5 eV too narrow.", "r²SCAN+U+rVV10 can choose the wrong magnetic order, or give one to a crystal that really has none.", "Where Cu is beyond divalent, the gap and the moments can be false: r²SCAN with a U gave both to LaCuO₃, whose films are paramagnetic metals (Wang et al., arXiv:2504.07369, 2025)."], "caution": "Some of these results are doubtful; see the notes after them.", "values": {"formation_energy_eV_per_atom": -0.645, "energy_above_hull_meV_per_atom": 75, "band_gap_eV": 0.5, "gap_is_direct": false, "least_direct_gap_eV": 0.52, "density_g_per_cm3": 4.85, "volume_Å3_per_atom": 25.18, "magnetic_order": "ferrimagnetic", "kind_of_order_is_decided_in_this_method": true, "net_moment_μB_per_formula_unit": 3.0, "dimensions_of_bonding": 3, "is_polar": false, "nearest_neighbours_Å": {"Cu–Br": 2.39, "Mn–Br": 2.6}, "neighbours": {"Cu": "5 Br (4 at 2.39 to 2.51 and 1 at 2.85 Å) [CuBr₅ square pyramid]", "Mn": "6 Br (2 at 2.60, 2 at 2.66 and 2 at 2.84 Å) [MnBr₆ octahedron, angles 83 to 100°]", "Br1": "1 Cu at 2.51 Å and 2 Mn at 2.66 and 2.84 Å", "Br2": "3 Cu (1 at 2.40, 1 at 2.46 and 1 at 2.85 Å, the nearest two 97° apart)", "Br3": "1 Cu at 2.39 Å and 1 Mn at 2.60 Å (Cu–Br–Mn 126°)"}, "shortest_distances_of_other_pairs_Å": {"Cu–Cu": 3.62}, "lowest_mixture_of_other_formulas": [{"formula": "CuBr2", "space_group": "C2/m", "share_of_atoms": 0.667, "formation_energy_eV_per_atom": -0.451, "structure_is_from": "the Materials Project"}, {"formula": "MnBr2", "space_group": "P-3m1", "share_of_atoms": 0.333, "formation_energy_eV_per_atom": -1.259, "structure_is_from": "the Materials Project"}], "energy_above_that_mixture_meV_per_atom": 75}, "structure": {"cell": {"a": 11.756, "b": 12.858, "c": 6.535, "beta": 113.42}, "sites": [["Cu", "8f", 0.1259, 0.0873, 0.157], ["Mn", "4e", 0, 0.4026, 0.25], ["Br", "8f", 0.1425, 0.4336, 0.678], ["Br", "8f", 0.098, 0.0952, 0.5707], ["Br", "8f", 0.1399, 0.2725, 0.151]], "relaxed_in": "r²SCAN+U+rVV10 (U = 3 eV on Cu and 1.7 eV on Mn)", "before_relaxation": {"source": "a calculated one from the Alexandria database", "space_group": "C2/c", "cell": {"a": 14.607, "b": 12.328, "c": 6.608, "beta": 109.82}, "sites": [["Cu", "8f", 0.0668, 0.1012, 0.1544], ["Mn", "4e", 0, 0.418, 0.25], ["Br", "8f", 0.1031, 0.4302, 0.6336], ["Br", "8f", 0.1139, 0.0713, 0.551], ["Br", "8f", 0.1167, 0.2841, 0.1705]]}}, "notes_on_the_results": {"notes": ["The crystal's relaxation moved far from the starting structure.", "Through its 5 Br, Cu shares edges with 2 Cu, and corners with 2 Cu (Cu–Br–Cu 98°) and 3 Mn. Through its 6 Br, Mn shares edges with 2 Mn, and corners with 6 Cu.", "The crystal's strongest bonds, judged by their lengths, formed layers before its relaxation, and now form a three-dimensional network. A bond that joins them, Cu–Br, has shortened from 4.56 to 2.51 Å.", "Occupations of the d shells' natural orbitals, out of 1 for each spin, with U = 3 eV on Cu and 1.7 eV on Mn: Cu, majority 1.00 × 4, 0.99 and minority 1.00 × 3, 0.99, 0.61; Mn, majority 1.00 × 3, 0.99 × 2 and minority 0.10 × 2, 0.03 × 2, 0.02.", "The electrons with a U may settle in several states, and this is the lowest that a search found in this cell.", "The band gap is indirect, from the zone-boundary point k = (0, 1, 0) to a point near k = (0, 0.72, 0). At their nearest, the two edges' k-points lie 0.14 Å⁻¹ apart. Both edges of the gap belong to the majority spin. The least direct gap within one spin lies at the zone-boundary point k = (0, 1, 0). Here k is in the reciprocal axes of the conventional cell."]}, "run_times": {"relaxation_and_ground_state": ["The learned potential PET-OMat, first guess at the structure, which DFT may not use (18 atoms): 9 s on 4 vCPUs (AMD EPYC).", "r²SCAN+U+rVV10 single point, 39 runs (spin-polarised): from 10 s (18 atoms, 72 k-points, light settings) to 99 s (72 atoms, 20 k-points, light settings) on 16 vCPUs, summing to 20 min.", "r²SCAN+U+rVV10 single point, 2 runs (18 atoms, 12 k-points, spin-polarised, light settings): 17 to 18 s each on 4 vCPUs (Intel Xeon).", "r²SCAN+U+rVV10 search for the lowest filling of the orbitals, 2 runs (18 atoms, spin-polarised, light settings): 49 s (12 k-points) and 3.0 min (9 k-points) on 4 vCPUs (Intel Xeon).", "r²SCAN+U+rVV10 relaxation, 8 runs (spin-polarised): from 33 s (18 atoms, 45 k-points, 6 steps) to 2.9 min (18 atoms, 90 k-points, 11 steps) on 16 vCPUs, summing to 12 min.", "r²SCAN+U+rVV10 single point with band energies, 2 runs (18 atoms, 196 k-points, spin-polarised): 46 s (bands at 29 k-points) and 63 s (bands at 93 k-points) on 16 vCPUs (Intel Xeon).", "Together these used 9.4 vCPU-hours."]}}